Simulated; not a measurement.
{"formula": "Al2CS", "space_group": "P-4m2", "property": "large polarons", "method": {"name": "r²SCAN, by Fröhlich's model and Feynman's solution of it, from the band masses, the Born charges and the vibrations at Γ", "program": "dft", "known_error": "In our tests on six simple semiconductors and halides, the electrons' coupling lay within 20% of the value that follows from measurements in five (listed by Devreese, arXiv:cond-mat/0004497) and was half of it in CuCl (whose measured phonon we took from memory), and holes, edges of d or f bands and compounds of Pb, Bi or Po weren't tested."}, "notes": ["Masses are in electron masses, at the polar phonons' energy from each band edge, and α is the Fröhlich coupling. The model leaves out short-range forces, which can trap a carrier whatever its α."], "caution": "Some of these results are doubtful; see the notes after them.", "structure": {"cell": {"a": 3.443, "c": 5.131}, "sites": [["Al", "2g", 0, 0.5, 0.1885], ["C", "1a", 0, 0, 0], ["S", "1c", 0.5, 0.5, 0.5]], "relaxed_in": "r²SCAN", "starting_structure": "a calculated one from the Open Quantum Materials Database"}, "values": {"electron_frohlich_coupling": 0.414, "electron_polaron_binding_meV": 32, "electron_polaron_mass_m_e": 0.31, "hole_frohlich_coupling": 0.65, "hole_polaron_binding_meV": 51, "hole_polaron_mass_m_e": 0.87, "mean_longitudinal_polar_phonon_meV": 78}, "ground_state": {"method": "r²SCAN", "program": "dft", "energy_above_hull_meV_per_atom": 48, "magnetic_order": "none"}, "notes_on_the_results": {"notes": ["ε∞ is 6.27 and ε₀ is 9.93, and 1/ε∞ − 1/ε₀, as a mean over directions, is 0.0587. The longitudinal polar modes that screen most lie between 49 and 100 meV.", "Electrons, at M: the conductivity mass is 0.28, and α uses ⟨√m⟩² = 0.28. Summed over the polar modes, α is 0.41, and with a mean phonon of 78 meV the length √(ħ/2mω) is 13.2 Å. The polaron is bound by 32.4 meV, and its mass is 0.31.", "Holes, at Γ: the conductivity mass is 0.76, and α uses ⟨√m⟩² = 0.70. Summed over the polar modes, α is 0.65, and with a mean phonon of 78 meV the length √(ħ/2mω) is 8.4 Å. The polaron is bound by 51.1 meV, and its mass is 0.87. With the band's anisotropy, the coupling adds to the polaron's mass, to first order, as α = 0.74 would in a round band. By direction and band, the masses run from about 0.25 to 0.96 or more, so one mass stands for them only roughly.", "Each band within 0.12 eV of an edge is calculated out to 0.4 Å⁻¹ from it, and interpolated smoothly between the calculated directions. The conductivity mass is from the carriers' mean squared speed in those bands, by Boltzmann's weights. Their kT is set to two fifths of the phonons' energy, so that a parabolic band's current would be carried at that energy.", "For the coupling and the range of masses, a band is taken as a parabola in each direction, which understates α and the polaron's mass where it flattens further out. Where it doesn't reach the phonons' energy, the parabola is fitted where it comes nearest to that, and is rough. In the coupling, a split-off band counts by its Boltzmann factor at 300 K, or is left out if it's over 0.04 eV away and flat in some direction. A polaron's mass is the conductivity mass times the factor that Feynman's whole solution gives for the ellipsoid that best fits its band.", "With so narrow a calculated gap, ε∞ and a light band's mass can be far off, and the polarons' values with them.", "The remaining notes are on the crystal's structure and ground state.", "The crystal lies 48 meV per atom above another structure of this formula, one from OQMD in space group I-42d.", "At its size, the gap in r²SCAN is typically 20 to 40% too narrow, by our tests, and can be under half the real one."]}, "run_times": {"this_property": ["r²SCAN DFPT Γ-point phonons, permittivity and Born charges with their ground state (4 atoms, 256 k-points, further k-points of its own for the field's response): 20 s on 4 vCPUs (AMD EPYC).", "r²SCAN single point with band energies, 2 runs (4 atoms, 384 k-points, bands at 49 k-points): 5 to 6 s each on 4 vCPUs (AMD EPYC).", "Together these used 2.1 vCPU-minutes."]}}